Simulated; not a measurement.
{"property": "XPS core-level shifts at a defect", "host": "rutile GeO₂", "formula": "GeO2", "space_group": "P4_2/mnm", "defect": "F on a site of O next to a vacancy of Ge", "symbol": "F_O–v_Ge(-3)", "charge": -3, "series": ["Core-level shifts of F in rutile GeO₂", "Core-level shifts of the host's atoms around a guest on a site of O next to a vacancy of Ge in rutile GeO₂"], "method": "Every value is calculated by DFT, and not measured, in the plane-wave PAW program VASP 6.6.1. The cell has 144 sites, on a lattice from r²SCAN in our DFT code, with one mean-value k-point, a cutoff of 410 eV, a finer grid for the density than usual and the PAW files F, Ge_d_GW and O. The start is the lowest state of this charge in an earlier search of many sites, shapes and spins, in r²SCAN and HSE06. Its relaxation is in the meta-GGA r²SCAN, as a closed shell. That state's bonds, charges and core levels are used to choose at most three atoms, within 5.5 Å of the defect. On that structure, r²SCAN, the screened hybrid HSE06 and the GGA PBEsol give each one's binding energy as the difference of two total energies (ΔSCF), without and with a whole core hole. Its electron leaves the cell, the valence electrons relax, and the atoms and the other core electrons are held. The hole has no spin, and there is no spin–orbit coupling. Such an energy holds a constant of the PAW file, so only its shift is given, from a reference in the same supercell. Our own code aligns each cell with the perfect one by its far atoms' core levels, and takes out the potential of a charged defect's images, as Kumagai and Oba's point charges (Phys. Rev. B 89, 195205) in the crystal's calculated static permittivity. Bader charges are from critic2, with the smooth valence density summed in the whole density's basins, so they can differ from all-electron ones. The warm-ups start from neutral atoms' density, which in a charged cell draws a harmless warning from VASP's mixer (BRMIX).", "definitions": "A positive shift is to a higher binding energy. It's that between two peaks of one sample, with one Fermi level, in the limit of few defects. A defect that moves the Fermi level also moves all the peaks together, which isn't counted. A charged defect's own potential is counted, with no screening by free carriers or by a nearby defect of the other sign. The initial-state part is from the Kohn–Sham core level in the ground state, and the screening part is the rest, which is negative where the electrons screen the hole better than at the reference. The final state is the one that an SCF with a closed shell reached, and there are no satellites, widths or intensities. Few atoms lie beside a dilute defect, so a shift doesn't show that its peak could be seen. A small v is a vacancy.", "lab_check": "This method missed its lab check, whose mark was a mean miss of 25%. On 36 shifts of a host's atom with one or two known bonds changed, r²SCAN's mean miss was 0.63 eV, or 56% of the measured shifts' mean size (59% in HSE06 and 52% in PBEsol). Of the 34 that were measured at 0.3 eV or more, it gave 33 the right sign and 1 almost no shift, but it gave the smaller shift of Si–H in silicon the wrong sign. All are lines of O, C, Si, Ge or As, so no metal's line was checked, and none was measured at a lone defect in a bulk crystal. They are of the same bond at a surface, at an interface or in a film, where its strain, screening and charge differ. Our shift was too large in 13 of the 14 where our defect was charged (mostly O–H), and too small in 15 of the 22 where it was neutral. On 6 shifts between two forms of a guest, mostly in heavily doped or implanted samples, r²SCAN's mean miss was 2.55 eV (89%), with every sign right. Most of that miss is from two shifts in SiO₂ between forms of opposite charge, which it made about 2.5 times too large.", "known_error": "In our tests in r²SCAN, a cell about twice as large moved 35 shifts at 16 charged defects by a mean 0.02 eV (1.5% of their mean size) and at most 0.08, and 12 shifts at 6 neutral ones by a mean 0.04 eV (6%) and at most 0.15, at a deep defect in silicon. A cutoff of 600 eV with harder PAW files for the light elements moved 20 shifts by a mean 0.01 eV (0.7%). Like atoms' core levels in the perfect cells differ by up to 0.04 eV, and mostly by under 0.01, so a shift of under 0.1 eV means little. Searching 61 defects again, with three times the random moves, found a lower state at 7 of their 183 stable charges (4%).", "lines": [{"line": "F 1s", "atom": "F1", "which": "the defect's own F", "neighbours_in_r²SCAN": "2 Ge at 1.90 to 1.91 Å", "Bader_charge_in_r²SCAN_e": -0.75, "against": "the line of F_O(+1) in the same crystal", "shift_eV": {"r²SCAN": -2.2, "HSE06": -2.22, "PBEsol": -2.1}, "agreement_between_methods": "The three methods agree on the sign. They span 0.12 eV, or 6% of their mean size.", "parts_in_r²SCAN_eV": {"initial_state": -2.44, "screening": 0.24}, "alignment_and_images_included_in_r²SCAN_eV": -1.21, "reference_sites_in_r²SCAN": [{"neighbours": "3 Ge at 2.01 to 2.07 Å and 1 O at 2.40 Å", "Bader_charge_e": -0.77}]}, {"line": "Ge 2p", "atom": "Ge2", "which": "the Ge whose bonds the defect changes most, or one of several such, which is on or near a site of its own, 1.9 Å from the nearest part of the defect", "neighbours_in_r²SCAN": "5 O at 1.74 to 1.95 Å and 1 F at 1.90 Å", "Bader_charge_in_r²SCAN_e": 2.6, "against": "the line of Ge in the perfect crystal", "shift_eV": {"r²SCAN": -0.87, "HSE06": -0.87, "PBEsol": -0.85}, "agreement_between_methods": "The three methods agree on the sign. They span 0.02 eV, or 2% of their mean size.", "parts_in_r²SCAN_eV": {"initial_state": -0.93, "screening": 0.06}, "alignment_and_images_included_in_r²SCAN_eV": -0.92, "reference_sites_in_r²SCAN": [{"neighbours": "6 O at 1.88 to 1.91 Å", "Bader_charge_e": 2.58}]}, {"line": "O 1s", "atom": "O5", "which": "the O whose bonds the defect changes most, or one of several such, which is on or near a site of its own, 2.0 Å from the nearest part of the defect", "neighbours_in_r²SCAN": "2 Ge at 1.75 to 1.76 Å", "Bader_charge_in_r²SCAN_e": -1.27, "against": "the line of O in the perfect crystal", "shift_eV": {"r²SCAN": -2.64, "HSE06": -2.69, "PBEsol": -2.52}, "agreement_between_methods": "The three methods agree on the sign. They span 0.17 eV, or 6% of their mean size.", "parts_in_r²SCAN_eV": {"initial_state": -2.84, "screening": 0.2}, "alignment_and_images_included_in_r²SCAN_eV": -0.9, "reference_sites_in_r²SCAN": [{"neighbours": "3 Ge at 1.88 to 1.91 Å", "Bader_charge_e": -1.29}]}], "structure_in_r²SCAN": {"shape": "One F lies on a 3-fold site of O, with 2 Ge at 1.90 to 1.91 Å. A 6-fold site of Ge is empty, 2.01 Å from the F.", "largest_force_eV_per_Å": 0.04, "triplet_above_the_closed_shell_at_this_structure_and_k_point_eV": 2.94, "nearest_and_most_shifted_atoms": {"columns": "atom, x, y and z (Å from the defect's middle), Bader charge (e), and initial-state shift (eV; F 1s, Ge 2p and O 1s) from its own site in the perfect crystal, or for one of the defect's own atoms from its reference", "rows": ["F1 -0.457 -0.458 -0.770 -0.75 -2.44", "Ge2 0.541 0.541 -2.043 +2.60 -0.93", "Ge3 -1.807 -1.807 -0.656 +2.60 -0.49", "O4 1.350 1.351 -0.729 -1.25 -2.50", "O5 1.364 1.365 2.275 -1.27 -2.84", "O6 -0.456 -0.456 2.270 -1.27 -2.81", "O7 -0.950 1.851 0.764 -1.20 -2.42", "O8 1.851 -0.950 0.764 -1.20 -2.42", "O9 -0.908 -2.622 -2.088 -1.30 -0.58", "O10 -2.622 -0.908 -2.088 -1.30 -0.58", "O11 1.789 -0.898 -2.086 -1.30 -0.80", "O12 -0.899 1.789 -2.086 -1.30 -0.80", "O13 -0.908 -2.620 0.750 -1.29 -0.71", "O14 -2.620 -0.908 0.750 -1.29 -0.71", "Ge15 0.455 0.455 3.473 +2.58 -1.63", "O16 -0.377 -0.378 -3.499 -1.29 -0.73", "Ge17 2.600 2.601 2.213 +2.57 -1.16", "Ge18 2.651 -1.724 -0.619 +2.55 -1.13"]}, "references": {"F_O(+1)": "One F lies on a 3-fold site of O, with 3 Ge at 2.01 to 2.07 Å and 1 O at 2.40 Å."}, "primitive_cell_Å": ["0.0000 0.0000 2.8701", "4.4116 0.0000 0.0000", "0.0000 4.4116 0.0000"], "supercell_matrix": [[3, 0, 2], [-3, 2, 0], [-3, 0, 2]], "nearest_image_Å": 12.3}, "run_times": ["r²SCAN relaxation in VASP, with core levels and a triplet's single point, 2 runs (143 to 144 atoms): 639 to 905 s each on 16 vCPUs (AMD EPYC).", "r²SCAN relaxation of the perfect cell in VASP, with core levels (144 atoms): 446 s on 16 vCPUs (AMD EPYC).", "r²SCAN single point in VASP, and its Bader charges in critic2, 3 runs (143 to 144 atoms): 411 to 471 s each on 16 vCPUs (AMD EPYC).", "r²SCAN single points without a core hole and with each, in VASP, from a semilocal warm-up, 4 runs (143 to 144 atoms): 334 to 1,595 s each on 16 vCPUs (AMD EPYC, Intel Xeon).", "HSE06 single point without a core hole, in VASP, from a semilocal warm-up, 3 runs (143 to 144 atoms): 1,229 to 1,718 s each on 16 vCPUs (AMD EPYC, Intel Xeon).", "HSE06 single point with a core hole, in VASP, from a semilocal warm-up, 6 runs (143 to 144 atoms): 765 to 1,302 s each on 16 vCPUs (AMD EPYC, Intel Xeon).", "PBEsol single points without a core hole and with each, in VASP, from a semilocal warm-up, 4 runs (143 to 144 atoms): 226 to 425 s each on 16 vCPUs (AMD EPYC).", "PBEsol single point without a core hole, in VASP, from a semilocal warm-up (144 atoms): 263 s on 16 vCPUs (AMD EPYC)."]}